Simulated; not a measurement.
{"formula": "DyVO3", "space_group": "Pnma", "property": "lattice thermal conductivity", "of": {"temperature_K": 600}, "method": {"name": "the phonons' Boltzmann equation with three-phonon, four-phonon and isotope scattering but none by spins, and wave-like tunnelling between branches, on forces from r²SCAN+U", "program": "Our DFT code, phono3py 4.13 and FourPhonon 1.3, with our own scripts for the force constants", "known_error": "Our test against measurement left out runs that failed such a check."}, "notes": ["The crystal is taken as perfectly ordered, and any mixing of its elements on one kind of site, as in a solid solution, would usually lower the conductivity, and greatly if their masses differ widely.", "The forces are those of the ferromagnetic state that was calculated, at 0 K. Heat that the spins carry is left out, and so is their scattering of phonons. That scattering would lower the lattice's part, above all where the spins are disordered. In our test at 300 K, MnF₂, MnO and MnTe, and NiO and Fe₂O₃ with a U, came out at 0.7 to 1.4 times their measured conductivities, but Cr₂O₃ at 3.4 times.", "The 4f levels of Dy, which scatter phonons and hold heat in a real crystal, are left out.", "Wavevectors q are in the reciprocal axes of the conventional cell.", "Our tests of these vibrations against measurement had no crystal with a partly filled 4f shell in the core.", "The remaining notes are on the crystal's structure and ground state.", "Dy is calculated as trivalent, with its 4f electrons held in the core, so their moment and levels are left out. Its PAW file is pslibrary's, regenerated with an added f projector that was set by agreement with VASP.", "In our tests on oxides, the gap in r²SCAN with a U missed measured ones by 0.5 eV on average, and was about as often too wide as too narrow.", "r²SCAN+U can choose the wrong magnetic order, or give one to a crystal that really has none."], "caution": "Some of these results are doubtful; see the notes after them.", "values": {"conductivity_W_per_m_K": null}, "structure": {"cell": {"a": 5.682, "b": 7.523, "c": 5.259}, "sites": [["Dy", "4c", 0.072, 0.25, 0.48], ["V", "4a", 0, 0, 0], ["O", "4c", 0.4565, 0.25, 0.6148], ["O", "8d", 0.189, 0.5569, 0.6948]], "relaxed_in": "r²SCAN+U (U = 1 eV on V)", "starting_structure": "a calculated one from the Materials Project"}, "ground_state": {"method": "r²SCAN+U", "program": "our DFT code", "energy_above_hull_meV_per_atom": 0, "magnetic_order_without_4f_moments": "ferromagnetic"}, "notes_on_the_results": {"notes": ["Those differ slightly, which adds to the error of any difference between the runs, and can by itself fail a check.", "The conductivity isn't settled, since the fitted force constants miss the cubic forces by 35.5%, where the limit is 25%. That is a failure of the fit, which in a magnet or a metal can come of the electrons changing their state as the atoms move.", "The solution itself came to 3.84 W/(m K), as a mean over directions. That and the figures below may be far off, and count as no values. The force constants were fitted to the forces in 70 randomly displaced supercells, with Born charges found by perturbation theory in our DFT code with PBEsol+U, on the crystal as relaxed in that, with a U of 2.4 eV on V.", "By direction, the solution came to 3.73 W/(m K) along a, 4.30 along b and 3.49 along c.", "The heat capacity is 3.44 MJ/(m³ K). In displacements as large as classical thermal motion's, the cubic forces are 22% of the harmonic ones. The strongest bonds set that figure, which says little of a loosely held atom. Over all the modes, most of which carry little heat, the phonons' widths are on average 3.4% of their frequencies. Four-phonon collisions make 7% of the scattering of those that carry the heat.", "Half of the heat is carried by phonons below 67 cm⁻¹, and nine tenths below 280, in a spectrum that reaches 665. Half is carried by free paths of over 25 nm, in modes that hold 0.52% of the heat capacity. Half is carried by phonons that are faster than 2.9 km/s, and half by those that live longer than 8.2 ps. These medians follow whichever modes still carry the heat, so more scattering can raise them.", "By frequency, in steps of 50 cm⁻¹ from zero, the shares of the heat are 28, 47, 6, 1, 5, 5, 2 and 2%, with 4% above 400. By branch, counted from the lowest at each wavevector, the first 6 carry 19, 24, 30, 2, 1 and 1%, and the other 54 together 24%.", "These are the 8 modes with the largest shares of the heat on this mesh of 315 wavevectors, each with its number of equivalent wavevectors, its frequency, speed and lifetime, and their joint share: branch 3 at q = (0, 0, 1/9), ×2, 42 cm⁻¹, 5.7 km/s, 28 ps, 5.0%; branch 3 at q = (1/7, 0, 0), ×2, 51 cm⁻¹, 5.7 km/s, 20 ps, 4.6%; branch 3 at q = (1/7, 1/5, 0), ×4, 78 cm⁻¹, 5.4 km/s, 12 ps, 4.0%; branch 3 at q = (0, 1/5, 1/9), ×4, 68 cm⁻¹, 5.3 km/s, 11 ps, 3.5%; branch 3 at q = (0, 1/5, 0), ×2, 55 cm⁻¹, 5.7 km/s, 15 ps, 3.5%; branch 3 at q = (1/7, 1/5, 1/9), ×8, 84 cm⁻¹, 4.7 km/s, 6.2 ps, 2.8%; branch 3 at q = (1/7, 0, 1/9), ×4, 65 cm⁻¹, 5.4 km/s, 8.3 ps, 2.6%; branch 1 at q = (1/7, 0, 1/9), ×4, 34 cm⁻¹, 2.9 km/s, 26 ps, 2.5%. The modes nearest Γ also stand for the longer waves that the mesh misses, so their shares, and those of the lowest frequencies, depend on the mesh.", "It would be 7% higher without four-phonon scattering, the same with one isotope of each element, and the same by relaxation times, which treat every collision as resisting the flow. Tunnelling between modes gives 14% of it, or 0.54 W/(m K), which is left out of the shares of the heat above. Our own correction for the longest sound waves, which phono3py's mesh samples poorly, gives 15% of the conductivity. In grains of 100 nm, whose walls scatter every phonon, it is 2.97 W/(m K), or 77% as much. That includes 0.54 W/(m K) of tunnelling, which was calculated again with the walls' scattering added to the modes' widths. Of the heat in those grains, tunnelling aside, half is carried below 77 cm⁻¹ and nine tenths below 309, and the lowest three branches carry 63%. With tunnelling, the conductivity within such a grain is 2.84 W/(m K) along a, 3.38 along b and 2.69 along c. Tunnelling isn't calculated again for the mean values without four-phonon scattering and with one isotope of each element, but is held at 0.54 W/(m K).", "By the fitted force constants, the lowest optical mode at Γ is 92 cm⁻¹, moving the atoms mostly along b, with 90% of its kinetic energy on Dy; and the lowest mode of the waves that double the cell, at q = (0, 1/2, 0), is 66 cm⁻¹, moving the atoms mostly along c, with 73% of its kinetic energy on Dy, 14% on O and 13% on V. A mode can be low because its atoms are heavy, so these shares needn't show which atom is held most loosely.", "A separate calculation of its harmonic spectrum, by frozen waves, found no imaginary mode at its own wavevectors."]}, "run_times": {"this_property": ["Drawing of randomly displaced supercells: 2 s on 4 vCPUs (AMD EPYC).", "Our DFT code, r²SCAN+U single point, 71 runs (spin-polarised): from 51 s (60 atoms, 12 k-points) to 8.4 min (100 atoms, 12 k-points) on 16 vCPUs (AMD EPYC), summing to 4.1 h.", "Our DFT code, r²SCAN+U single point, with its SCF unconverged, 3 runs (100 atoms, spin-polarised): from 15 min (8 k-points) to 22 min (12 k-points) on 16 vCPUs (AMD EPYC), summing to 56 min.", "Our DFT code, r²SCAN+U single point, 3 runs (100 atoms, spin-polarised): from 37 min (12 k-points) to 44 min (8 k-points) on 32 vCPUs (AMD EPYC), summing to 2.0 h.", "Our DFT code, PBEsol+U single point, 5 runs (20 atoms, spin-polarised): from 9 s (24 k-points, light settings) to 1.8 min (180 k-points) on 4 vCPUs, summing to 3.2 min.", "Our DFT code, PBEsol+U single point (20 atoms, 192 k-points, spin-polarised): 16 s on 16 vCPUs (AMD EPYC).", "Our DFT code, PBEsol+U search for the lowest filling of the orbitals, 2 runs (20 atoms, 18 k-points, spin-polarised, light settings): 15 to 77 s each on 4 vCPUs.", "Our DFT code, PBEsol+U relaxation (20 atoms, 90 k-points, spin-polarised, 5 steps): 52 s on 16 vCPUs (AMD EPYC).", "Our DFT code, PBEsol+U single point with band energies, 3 runs (20 atoms, 180 k-points, spin-polarised): from 17 s (bands at 14 k-points) to 35 s (bands at 128 k-points) on 16 vCPUs (AMD EPYC), summing to 74 s.", "Our DFT code, PBEsol+U DFPT permittivity and Born charges with their ground state (20 atoms, 96 k-points, 384-point k-mesh for the field's response in a reduced basis, spin-polarised): 4.8 min on 16 vCPUs (AMD EPYC).", "phono3py and FourPhonon, phonon Boltzmann transport with three-phonon scattering and randomly sampled four-phonon processes, after a fit of force constants to given forces (20 atoms, 315 three-phonon q-points): 3.7 min on 16 vCPUs (AMD EPYC).", "Together these used 148 vCPU-hours."]}}